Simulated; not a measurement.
{"series": "CoCl2* + H* → CoCl* + HCl* on CoSi(100)", "what_changes": "the layer that covers the face", "about": "These values are gathered from the members' own records, and the series may have further members that aren't given here. A pair of members is compared in the methods that have both. The methods disagree on it if two put it in opposite orders, each by more than any stated margin, and it's otherwise too close to tell if one is within that margin. Signs are counted likewise. A percentage is null where the mean size is within the margin. Agreement between methods doesn't show that they're right.", "quantities": [{"quantity": "the top above the reactants, in eV", "methods_and_checks": ["Plane-wave PAW DFT. rev-vdW-DF2 made the structures and vibrations, from starts that learned potentials proposed, and r²SCAN+rVV10, optB88-vdW and RPBE are single points on those structures. optB88-vdW is close kin to rev-vdW-DF2, so their agreement shows little. RPBE has no dispersion, so it binds large fragments too weakly, to the slab and to each other. A star marks what is adsorbed. Energies are electronic, with no zero-point energy unless they say so. PET-MAD ran with D3 dispersion. A covered cell keeps its whole layer, and no barrier to getting through that is counted. Against 15 barriers of small molecules on Ru, Rh, Ir and NiAl, derived from measurements (three are those of functionals that match molecular beams, one of them RPBE), the mean absolute error was 0.41 eV (46% of the mean size) in rev-vdW-DF2, 0.50 (55%) in r²SCAN+rVV10, 0.35 (39%) in optB88-vdW and 0.16 (18%) in RPBE. On average rev-vdW-DF2 put the 7 from the gas 0.56 eV (77%) too low, the 5 splittings on the surface 0.29 eV (31%) too low and the 3 recombinations 0.28 eV (22%) too high. In rev-vdW-DF2, 29 differences between them of over 0.2 eV (0.87 on average) were 58% off, and 86% had the right sign. So rev-vdW-DF2 missed our pass mark (0.2 eV and 25%, with differences under 50% off and 85% right in sign). RPBE met it. Trends between faces are barely tested. No measured case had a halogen, a precursor or a large ligand, or was on Mo or a silicide. That check is of clean faces. Among spectators only two values were checked, water's binding among O on Ru and CO's barrier to burning among O on Rh (with 0.44 of a layer, against the measured 0.5), and the mean absolute error was 0.18 eV (20% of the mean size) in rev-vdW-DF2, 0.33 (37%) in r²SCAN+rVV10, 0.18 (21%) in optB88-vdW and 0.27 (30%) in RPBE. These are too few for a pass."], "members": [{"member": "none", "rev-vdW-DF2": 1.62, "r²SCAN+rVV10": 1.75, "optB88-vdW": 1.62, "RPBE": 1.41}, {"member": "H*, 18 in the cell, or 15.4 a nm²", "note": "On the lowest proposed path DFT found no saddle, and its products relaxed straight back to the reactants. The path may rise further, so the barrier is a lower bound for it. Its own record lists doubts.", "r²SCAN+rVV10": 1.68, "optB88-vdW": 1.46, "RPBE": 1.06}]}]}